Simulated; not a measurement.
{"formula": "Au3TaTe4", "space_group": "P-43m", "property": "electronic permittivity and Born charges", "method": {"name": "HSE06 perturbation theory, with the ions held, on the structure from r²SCAN+rVV10", "program": "dft", "known_error": "In our tests of HSE06 on 19 crystals without moments, the electronic permittivity was typically 2% from the measured one, and at worst 35% too low."}, "notes": ["The indices and the reflectance, at normal incidence, hold well below the gap and above the vibrations, and the polarisability is by Clausius and Mossotti's relation.", "Tensors have x along a and y in the plane of a and b, and a Born tensor is that of the atom at its site's listed position, with a row for each direction of the field.", "The structure's stability wasn't tested in HSE06.", "The values leave out spin–orbit coupling.", "The remaining notes are on the crystal's structure and ground state.", "The gap in r²SCAN+rVV10 is typically 20 to 30% too narrow, by our tests."], "caution": "Some of these results are doubtful; see the notes after them.", "values": {"electronic_permittivity": 8.64, "refractive_index": 2.94, "principal_refractive_indices": [2.94, 2.94, 2.94], "birefringence": 0.0, "reflectance_below_the_gap": 0.242, "electronic_polarisability_Å3_per_formula_unit": 41.1, "electronic_permittivity_tensor": [[8.64, 0, 0], [0, 8.64, 0], [0, 0, 8.64]], "born_charges_e": [{"site": "Au", "mean": 0.43, "tensor": [[0.34, 0, 0], [0, 0.48, 0], [0, 0, 0.48]]}, {"site": "Ta", "mean": 0.89}, {"site": "Te", "mean": -0.55, "tensor": [[-0.55, -0.64, -0.64], [-0.64, -0.55, -0.64], [-0.64, -0.64, -0.55]]}]}, "structure": {"cell": {"a": 6.212}, "sites": [["Au", "3c", 0, 0.5, 0.5], ["Ta", "1b", 0.5, 0.5, 0.5], ["Te", "4e", 0.2468, 0.2468, 0.2468]], "relaxed_in": "r²SCAN+rVV10", "starting_structure": "a calculated one from the Alexandria database"}, "ground_state": {"method": "r²SCAN+rVV10", "program": "dft", "energy_above_hull_meV_per_atom": 8, "magnetic_order": "none"}, "notes_on_the_results": {"notes": ["Where the gap without exact exchange is narrow or closed, as it is here, HSE06's electronic permittivity can be far off."]}, "run_times": {"this_property": ["HSE06 single point (8 atoms, 3×3×3 k-mesh): 9 s on 16 vCPUs (AMD EPYC).", "HSE06 DFPT permittivity and Born charges with their ground state (8 atoms, 3×3×3 k-mesh, 10×10×10 k-mesh for the field's response in a reduced basis, 2×2×2 k-mesh for the exact exchange in that response): 10 min on 16 vCPUs (AMD EPYC).", "Together these used 2.7 vCPU-hours."]}}